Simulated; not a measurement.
{"property": "adsorption energy", "adsorbate": "NF3", "adsorbate_name": "nitrogen trifluoride", "adsorbate_formula": "F3N", "surface": "bare β-Ga₂O₃(010)", "series": ["Adsorption of fluorinating gases on bare β-Ga₂O₃(010), changing the gas", "Adsorption of the compounds MF3 on bare β-Ga₂O₃(010), changing the central atom M", "Adsorption of NF3 on bare oxides, changing the oxide", "Adsorption of NF3 on β-Ga₂O₃(010), changing how the surface is ended"], "definition": "The energy of the slab with one adsorbate, less those of the relaxed clean slab and the free adsorbate, so that a negative one means binding. It has no zero-point, thermal or spin–orbit term.", "method": "Plane-wave PAW DFT, with a dipole correction and Gaussian smearing of 0.01 eV, extrapolated to none. r²SCAN+rVV10 relaxed the slabs at a cutoff of 570 eV with the Γ point. rev-vdW-DF2, RPBE-D3, HSE06-D3 and ωB97M-V are self-consistent single points on those structures, at 510 eV (570 for ωB97M-V). D3 is the dftd3 library's, with zero damping for RPBE and Becke–Johnson damping for HSE06. The free adsorbate is in a box, at Γ. The DFT code's cutoffs are the middle of a smooth edge, and its single points have its search for lower electronic states. The slab's runs have no spin, and that with the adsorbate was tested for a magnetic state.", "slab": "The slab was cut from the bulk crystal, with 6 planes, of which the lowest 2 are held. Its back is bare and relaxed. Its cell has 48 Ga and 72 O, and one adsorbate on one side, which is 0.73 per nm².", "search": "The learned potential PET-MAD with D3 and another learned potential proposed poses from 208 starts and 48 further moves. DFT took a few steps in 13 trials, and went on to relax 6. The search was for the whole molecule, and didn't look for its reactions, whose products may lie much lower. Starts were put in contact, so a barrier may lie between the gas and a structure here.", "known_errors": "Against 25 measured energies of small molecules on bare MgO, TiO₂ and ZnO, r²SCAN+rVV10 passed our check. It missed them by 0.12 eV on average (20% of their mean), always binding too strongly, and changes between like cases by 0.08 eV (23%). The other methods' errors in the energies were 9% in rev-vdW-DF2, 17% in RPBE-D3, 24% in HSE06-D3 and 19% in ωB97M-V. None of those adsorbates had F, so this case counts as unchecked. In 76 adsorptions of molecules on silicon and, less often, its oxide and nitride, mostly weak ones, the mean differences from our values corrected to CCSD(T) were 8% (0.05 eV) for r²SCAN+rVV10, 10% for rev-vdW-DF2, 12% for ωB97M-V, 15% for RPBE-D3 and 17% for HSE06-D3. In 70 random cases, two searches that were at least as thorough as this one differed by over 0.05 eV in five (by up to 1.2 eV, or about 50%), and in a sixth only one of them found a minimum with the molecule whole. So a lower structure is missed in a few per cent or more. In 25 cases, 1.3 to 2 times the area moved the energy by 0.02 eV on average (1%), and 0.19 at most. In 27 cases on nine crystalline faces, a slab half as thick again moved it by 0.01 eV on average (1%) and 0.08 at most, but on rutile TiO₂(110) the thickness moved it by up to 0.3 eV (12%).", "notes": ["The energies here count from a higher, metastable form."], "adsorption_energy_eV": {"r²SCAN+rVV10": -0.53, "rev-vdW-DF2": -0.31, "RPBE-D3": -0.13, "HSE06-D3": -0.36, "ωB97M-V": -0.48}, "agreement": "The 5 functionals agree on the sign. They span 0.40 eV, or 75% of r²SCAN+rVV10's value.", "lower_product_from_another_start": {"about": "So in r²SCAN+rVV10 the whole adsorbate is at best metastable. The barrier to this wasn't calculated and may be high, and other products may lie lower.", "binding": "It is split into NO (with O from the slab, with no bond to the surface) and 3 × F (bonded to the surface's Ga). Within the adsorbate 3 F–N bonds opened. Within the slab 2 Ga–O bonds opened.", "energy_from_the_same_zero_eV": {"r²SCAN+rVV10": -7.7, "rev-vdW-DF2": -7.03, "RPBE-D3": -6.75, "HSE06-D3": -7.25, "ωB97M-V": -7.47}}, "in_r²SCAN+rVV10": {"geometry": {"about": "A bond here is a distance within 0.4 Å of the sum of two covalent radii, or 0.3 Å with H, and a partial one within about 0.7 Å.", "binding": "Its N is near enough to the surface's Ga for a long or partial bond.", "bonds_to_the_surface": {"adsorbate N (which had bonds to 3 F) to surface Ga (which had bonds to 3 O)": {"ang": [2.44], "bond_index_ICOBI": [0.21]}}, "height_of_its_lowest_F_over_the_outermost_O_ang": 1.72, "its_most_changed_bonds_free_and_adsorbed_ang": {"F–N": [[1.381, 1.343], [1.381, 1.405], [1.381, 1.36]]}, "angles_free_and_adsorbed_deg": {"at its bonded N": [[101.6, 101.6, 101.6], [101.9, 103.1, 103.4]]}, "largest_move_in_the_slab_but_for_H_ang": {"Ga": 0.13}, "shortest_distance_to_its_periodic_images_ang": 9.75}, "parts_of_the_energy_eV": {"straining_the_slab": 0.03, "straining_the_adsorbate": 0.03, "joining_the_two_in_those_shapes": -0.59}, "rVV10's_term_within_the_whole_eV": -0.2, "bader_charges_e": {"net_on_the_adsorbate's_atoms": 0.02, "at_its_closest_bonds_before_and_after": {"adsorbate N (which had bonds to 3 F)": [0.88, 0.83], "surface Ga (which had bonds to 3 O)": [1.85, 1.87]}}, "dipole_of_the_free_adsorbate_debye": 0.22, "shift_of_the_vacuum_level_on_adsorption_eV": -0.34, "vibrations": {"about": "Harmonic and unscaled. The slab is fixed. Modes against the surface are rough, and those under 100 cm⁻¹ aren't listed.", "free_per_cm": [1048, 856, 853, 647, 484, 484], "adsorbed_per_cm": [1084, 921, 831, 658, 495, 488, 147, 121], "change_of_zero_point_energy_on_adsorption_eV": 0.04}, "other_relaxed_structures": [{"binding": "1 of its F is bonded to 1 Ga of the surface.", "closest_bonds": ["adsorbate F (which had bonds to 1 N) to surface Ga (which had bonds to 3 O), 2.17 Å"], "energy_from_the_same_zero_eV": -0.46}], "structure": {"about": "In Å, from the slab's nearest atom, with z along the outward normal.", "cell_ang": [[11.595, 0.0, 0.0], [-2.913, 11.854, 0.0], [0.0, 0.0, 25.0]], "adsorbate": ["N 0.75 1.11 2.04", "F 0.22 2.18 2.66", "F 0.71 0.14 3.00", "F 2.12 1.41 2.00"], "nearest_atoms_of_the_slab": ["Ga 0.00 0.00 0.00", "Ga 2.93 2.77 -0.05", "O 1.52 -0.95 0.23", "O 1.40 3.64 0.26", "O -1.23 3.26 0.30", "O 4.16 -0.60 0.30", "O 2.79 1.41 -1.28", "O -1.61 -0.56 0.32", "O 0.13 1.29 -1.29", "O 4.55 3.27 0.31", "Ga 3.03 -0.53 -1.17"]}}, "orbital_levels_from_the_vacuum_eV": {"about": "A thin slab's edges differ from a thick crystal's, and may be those of either face. An empty level within 1.2 eV of the vacuum is left out.", "r²SCAN+rVV10": {"clean_slab_over_the_whole_zone": {"highest_filled": -6.41, "lowest_empty": -4.49}, "free_adsorbate": {"highest_filled": -9.03}, "with_the_adsorbate_on_the_mesh": {"highest_filled": -6.08, "lowest_empty": -4.13, "shares_of_those_on_the_adsorbate": [0.0, 0.01]}}, "HSE06": {"clean_slab_over_the_whole_zone": {"highest_filled": -7.19, "lowest_empty": -4.08}, "free_adsorbate": {"highest_filled": -10.1}, "with_the_adsorbate_on_the_mesh": {"highest_filled": -6.88, "lowest_empty": -3.74, "shares_of_those_on_the_adsorbate": [0.0, 0.01]}}}, "runs_below": "They are those on the slab with its adsorbate, and any that ran out of memory. The references' had like inputs, and are left out with their warnings. The first steps were stopped after six on purpose, which the DFT code can call a failure.", "run_times": ["relaxations with a learned potential, and not DFT (124 atoms): 36 s on one shared H100.", "search for poses with the learned potential PET-MAD-S 1.6.0 and D3 (124 atoms): 857 s on 16 vCPUs (Intel Xeon).", "r²SCAN+rVV10 first steps from several poses in the DFT code, 4 runs (124 atoms): 160 to 406 s each on 8 vCPUs (AMD EPYC, Intel Xeon).", "r²SCAN+rVV10 relaxation, 6 runs (124 atoms): 40 to 270 s each on 8 vCPUs (AMD EPYC, Intel Xeon).", "r²SCAN+rVV10 forces at displaced structures, for vibrations, in the DFT code (124 atoms): 1,439 s on 8 vCPUs (Intel Xeon).", "r²SCAN+rVV10 single point, 3 runs (124 atoms): 229 to 546 s each on 8 vCPUs (Intel Xeon).", "rev-vdW-DF2 and RPBE single points, 2 runs (124 atoms): 55 to 89 s each on 8 vCPUs (AMD EPYC).", "HSE06 single point, 2 runs (124 atoms): 846 to 1,088 s each on 8 vCPUs (Intel Xeon).", "ωB97M-V single point, 2 runs (124 atoms): 2,703 to 3,154 s each on 8 vCPUs (Intel Xeon)."]}